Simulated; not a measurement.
{"formula": "Ni11Ge2Te4", "space_group": "P4mm", "property": "electric field gradients and quadrupole couplings", "method": {"name": "r²SCAN+rVV10", "program": "our DFT code", "known_error": "In our tests on 74 crystals, none a known magnet or with a U, 83 quadrupole couplings lay typically 10% from the measured ones, but small ones can be far off, and in four salts with nearly degenerate d orbitals Fe's Mössbauer splittings were mostly 1.6 to 3 times too large."}, "notes": ["The gradients are for atoms at rest. Vzz is the tensor's principal value of largest size. A coupling is the size of eQVzz/h, for the isotope's tabulated quadrupole moment Q (Stone, IAEA, INDC(NDS)-0833, 2021). A site's number counts its element's sites in the structure's order.", "Spin–orbit coupling is left out, which can move the gradients at and beside Te. In our tests it moved some heavy elements' by next to nothing, and Bi's in Bi₂Se₃ by over half.", "The gradients are those of the magnetic state, whose order, uneven filling of the orbitals or slight distortion can give a site a gradient or an asymmetry that the structure's symmetry forbids. Where it makes a site's atoms differ, the largest is given. An NQR line leaves out the hyperfine field of that order, which would split it."], "caution": "Some of these results are doubtful; see the notes after them.", "values": {"sites": {"Ni1": {"Vzz_1e21_V_per_m2": -3.29, "asymmetry": 0.0, "isotope": "61Ni", "quadrupole_coupling_size_MHz": 12.9, "highest_NQR_line_MHz": 6.44}, "Ni2": {"Vzz_1e21_V_per_m2": -3.48, "asymmetry": 0.0, "isotope": "61Ni", "quadrupole_coupling_size_MHz": 13.6, "highest_NQR_line_MHz": 6.82}, "Ni3": {"Vzz_1e21_V_per_m2": -4.01, "asymmetry": 0.0, "isotope": "61Ni", "quadrupole_coupling_size_MHz": 15.7, "highest_NQR_line_MHz": 7.85}, "Ni4": {"Vzz_1e21_V_per_m2": 2.18, "asymmetry": 0.35, "isotope": "61Ni", "quadrupole_coupling_size_MHz": 8.53, "highest_NQR_line_MHz": 4.35}, "Ni5": {"Vzz_1e21_V_per_m2": 2.53, "asymmetry": 0.24, "isotope": "61Ni", "quadrupole_coupling_size_MHz": 9.91, "highest_NQR_line_MHz": 5.0}, "Ni6": {"Vzz_1e21_V_per_m2": 2.12, "asymmetry": 0.16, "isotope": "61Ni", "quadrupole_coupling_size_MHz": 8.29, "highest_NQR_line_MHz": 4.16}, "Ni7": {"Vzz_1e21_V_per_m2": 1.95, "asymmetry": 0.15, "isotope": "61Ni", "quadrupole_coupling_size_MHz": 7.63, "highest_NQR_line_MHz": 3.83}, "Ge1": {"Vzz_1e21_V_per_m2": -2.75, "asymmetry": 0.0, "Vzz_axis": "along c", "isotope": "73Ge", "quadrupole_coupling_size_MHz": 13.0, "highest_NQR_line_MHz": 2.17}, "Ge2": {"Vzz_1e21_V_per_m2": -2.42, "asymmetry": 0.0, "Vzz_axis": "along c", "isotope": "73Ge", "quadrupole_coupling_size_MHz": 11.5, "highest_NQR_line_MHz": 1.91}, "Te1": {"Vzz_1e21_V_per_m2": 1.03, "asymmetry": 0.0}, "Te2": {"Vzz_1e21_V_per_m2": -8.72, "asymmetry": 0.0}, "Te3": {"Vzz_1e21_V_per_m2": -4.27, "asymmetry": 0.0}, "Te4": {"Vzz_1e21_V_per_m2": -10.2, "asymmetry": 0.0}}}, "structure": {"cell": {"a": 3.672, "c": 18.973}, "sites": [["Ni", "1a", 0, 0, 0], ["Ni", "1a", 0, 0, 0.3057], ["Ni", "1b", 0.5, 0.5, 0.4966], ["Ni", "2c", 0.5, 0, 0.0869], ["Ni", "2c", 0.5, 0, 0.409], ["Ni", "2c", 0.5, 0, 0.5834], ["Ni", "2c", 0.5, 0, 0.9133], ["Ge", "1a", 0, 0, 0.4954], ["Ge", "1b", 0.5, 0.5, 0.0001], ["Te", "1a", 0, 0, 0.174], ["Te", "1a", 0, 0, 0.8249], ["Te", "1b", 0.5, 0.5, 0.3152], ["Te", "1b", 0.5, 0.5, 0.6719]], "relaxed_in": "r²SCAN+rVV10", "starting_structure": "a calculated one from the Materials Project"}, "ground_state": {"method": "r²SCAN+rVV10", "program": "our DFT code", "energy_above_hull_meV_per_atom": 22, "magnetic_order": "ferrimagnetic", "kind_of_order_is_decided_in_this_method": false}, "notes_on_the_results": {"notes": ["By Löwdin's projections, Ge1's p orbital along the axis of Vzz holds 1.12 electrons, and the two across it 1.06 each on average; Ge2's p orbital along the axis of Vzz holds 1.12 electrons, and the two across it 1.07 each on average. These counts move charge from anions to cations, so they compare only between sites with like neighbours, and to about 0.03 electron. In our tests an imbalance of under 0.2 electron followed the gradient poorly.", "The gradient at Ni1, Ni2, Ni3, Ni4, Ni5, Ni6 and Ni7 is less sure than the known error says. In our repeats of gradients over 0.3 × 10²¹ V/m² that passed our other checks, our DFT code's and VASP's sizes differed by over a quarter at 17 of 48 sites of Ni and 12 of 44 of Ir, against 4% of all others.", "At Ni1, Ni2, Ni3, Ni4, Ni5, Ni6, Ni7, Te1, Te2, Te3 and Te4, a coarser mesh of k-points may change the gradient by up to a quarter, or by 0.04 × 10²¹ V/m² where it is small.", "The remaining notes are on the crystal's structure and ground state.", "The magnetic order is undecided, since the lowest states are too close to rank with confidence. DFT often gives a metal weak moments that the real one lacks, so this one's may not be real."]}, "run_times": {"this_property": ["Our DFT code, r²SCAN+rVV10 single point with electric field gradients, 2 runs (17 atoms, spin-polarised): 4.6 min (392 k-points) and 11 min (864 k-points) on 16 vCPUs (Intel Xeon).", "Our DFT code, r²SCAN+rVV10 single point (17 atoms, 392 k-points, spin-polarised): 6.6 min on 16 vCPUs (Intel Xeon).", "Together these used 6.0 vCPU-hours."]}}